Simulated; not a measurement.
{"formula": "MgHPO3·6H2O", "space_group": "R3", "property": "spin–orbit splittings at the band edges", "method": {"name": "r²SCAN with spin–orbit coupling", "program": "dft", "known_error": "In our tests on 11 semiconductors with no atom heavier than tellurium, r²SCAN's split-off energies were typically 5% under the measured ones (in Carrier and Wei, arXiv:cond-mat/0403409), while its gaps are usually too narrow, and its spin splittings have had only one test against measurement (Sakano et al., arXiv:1205.3005)."}, "notes": ["The bands, and so the gap, were made self-consistent with spin–orbit coupling, with no atom moved.", "Coordinates of k are in the reciprocal axes of the conventional cell.", "The remaining notes are on the crystal's structure and ground state.", "In a crystal of molecules, the gap in r²SCAN+rVV10 was typically 35 to 45% narrower than by G₀W₀ in our tests."], "structure": {"cell": {"a": 8.762, "c": 8.992}, "sites": [["Mg", "3a", 0, 0, 0.0027], ["H", "3a", 0, 0, 0.3623], ["H", "9b", 0.0317, 0.4618, 0.8362], ["H", "9b", 0.0786, 0.7312, 0.5519], ["H", "9b", 0.1462, 0.3678, 0.8304], ["H", "9b", 0.1731, 0.695, 0.4209], ["P", "3a", 0, 0, 0.5182], ["O", "9b", -0.0032, 0.1957, 0.1256], ["O", "9b", 0.1423, 0.6672, 0.5277], ["O", "9b", 0.1868, 0.1325, 0.5708]], "relaxed_in": "r²SCAN+rVV10", "starting_structure": "a measured one from the Crystallography Open Database"}, "values": {"r²SCAN_gap_without_the_coupling_eV": 6.36, "r²SCAN_gap_with_the_coupling_eV": 6.36, "valence_top_at": "zone-boundary point k = (0, 1, 0.5)", "conduction_bottom_at": "Γ", "valence_spin_splitting_meV": 0, "valence_spin_splitting_coefficient_α_eV_Å": "under 0.05", "conduction_spin_splitting_meV": 0, "conduction_spin_splitting_coefficient_α_eV_Å": "under 0.05"}, "ground_state": {"method": "r²SCAN+rVV10", "program": "dft", "energy_above_hull_meV_per_atom": 7, "magnetic_order": "none"}, "notes_on_the_results": {"notes": ["Without the coupling, neither edge is a threefold level that lies clear of the other bands, so no split-off energy is given.", "Spins at the valence edge: the band's two branches lie within 1 meV of each other. Near the zone-boundary point k = (0, 1, 0.5) they have no splitting that is linear in k, or one with a coefficient under 0.05 eV Å.", "Spins at the conduction edge: the band's two branches lie within 1 meV of each other. Near Γ they have no splitting that is linear in k, or one with a coefficient under 0.05 eV Å. The fit gives about 0.005, which is too small to be resolved here."]}, "run_times": {"this_property": ["r²SCAN single point (24 atoms, 54 k-points): 9 s on 4 vCPUs (AMD EPYC).", "r²SCAN single point (24 atoms, 250 k-points): 8 s on 16 vCPUs (AMD EPYC).", "r²SCAN single point with band energies (24 atoms, 54 k-points, bands at 70 k-points): 9 s on 16 vCPUs (AMD EPYC).", "r²SCAN single point with band energies (24 atoms, 54 k-points, bands at 13 k-points): 10 s on 4 vCPUs (AMD EPYC).", "r²SCAN+SOC single point with band energies (24 atoms, 54 k-points, with a search for the band edges over many further k-points): 19 s on 16 vCPUs (AMD EPYC).", "Together these used 11 vCPU-minutes."]}}